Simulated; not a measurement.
{"material": "amorphous SiO₂", "defect": "interstitial Na", "method": "These results are calculated by density functional theory, in the hybrid HSE06 unless a key names another functional. The film is modelled by 6 periodic cells, with no surface, which were chosen from 12 for a low energy, a wide gap and few dangling bonds. First the learned potential PET-MAD-S 1.6 quenched them from the melt at about 80 K/ps, with springs to keep hot anions from pairing. r²SCAN then aged each by keeping whichever of over 100 local disturbances lowered it, and r²SCAN+rVV10 relaxed it to zero stress. Plain r²SCAN then relaxed its atoms once more. Each site is a random hollow of a cell. The film only relaxes about the defect, and isn't melted or annealed with it, so an impurity that was there during growth may be bonded otherwise. The search can move the defect by a bond or more, and to another place at each charge. Our plane-wave PAW DFT code relaxed each charge at fixed volume and spin, first in r²SCAN (500 eV) from distorted starts and from the neighbouring charges' structures, and then in HSE06 (450 eV) from the best of those, at the k-point (¼, ¼, ¼), with Γ too for the band edges. Spin–orbit coupling and zero-point motion are left out. Charged cells have Kumagai and Oba's correction, and vertical levels that of Gake et al., both in our own code, with the film's dielectric constants from perturbation theory in r²SCAN, at Γ in one to three of its cells.", "known_error": "In our tests, mostly on vacancies, H and main-group guests in oxides and nitrides, a site's thermodynamic level in HSE06 moved by 0.05 eV in VASP at the same structures (root mean square), by 0.2 in a cell four times as large, and by 0.2 with 60% more starts, which moved a mean of six sites by 0.1. Most hardly moved, and a few by 1 eV or more. Those starts moved HSE06's vertical levels by 0.4 eV, and formation energies in both HSE06 and r²SCAN by 0.2, apart from two sites in Si₃N₄. Where we compared them, HSE06's gaps of such cells lay from about 1.5 eV under measured ones (SiO₂ and AlN) to about 1 over (Nb₂O₅), so whether a level near an edge is in a real film's gap isn't settled.", "check_against_measurements": "In HSE06, eleven vertical levels in amorphous oxides were 0.9 eV from measured absorption, photoemission and detrapping energies (root mean square), which misses our bar of 0.6, though an absorption also has the attraction that these leave out. The error in a change was 1.2 eV, against 2.1 for predicting none. HSE06's thermodynamic levels in two silicate glasses failed against redox potentials in melts: under 80% of pairs were in order, and changes were worse than predicting none. A melt compensates each charge and these cells don't, and the errors follow the defect's charge, by about 1 eV for each unit.", "warnings": ["Some of these results are doubtful; see the notes after them."], "definitions": "A level is the Fermi level at which two relaxed charges are equal in energy, whatever barrier lies between them. A vertical level keeps the atoms of its first charge, and has no attraction between electron and hole. Each method's edges are its own highest filled and lowest empty levels of the same cell with nothing added. They can be tail states, and they and the film's own traps can lie on the miscoordinated atoms that a fast quench leaves. U is the level at which a charge gains an electron less that at which it loses one. It is given only at sites where every carrier is on or beside the defect, and the spin on the Na changes in both steps with no bond between anions made or broken, so its mean needn't be the difference of the mean levels. A carrier counts as spread if under about half of it lies in a sphere of 15 atoms' volume. So small a cell can't hold a shallow, hydrogen-like state. A state with no unpaired electron is spin-restricted. Each method has its own state of each charge, which is the lowest that it found, except that one with a spread carrier has to be 0.7 eV lower to count, and one with a carrier trapped elsewhere 0.5 eV. Charges that weren't tried can be lower, as the film itself can trap further carriers. A bond is any contact within 0.45 Å of the covalent radii's sum that no third atom bridges at over 80°. Formation energies have the Fermi level at the method's own valence edge, and exchange atoms with bcc Na. They leave out what the glass itself gained, where undoing the defect shows a gain. If the Na held all the change, its formal valence would be the charge. An atom's spin or share is that in its Voronoi cell.", "charges_tried": ["+1", "0"], "site": "4 of 6", "place_angstrom": [4.46, 2.83, 8.71], "the_host_cells_atoms_by_number_of_bonds_in_r2scan": {"O": {"2": 72}, "Si": {"4": 36}}, "structure_before_relaxing_made_from_the_r2scan_host": {"lattice_angstrom": [[11.41, 0.223, 0.147], [0.223, 12.046, -0.093], [0.147, -0.094, 12.041]], "positions_angstrom": {"O1": [6.45, 6.72, 9.76], "O2": [2.23, 5.91, 9.3], "O3": [4.02, 2.93, 5.45], "O4": [10.4, 8.56, 7.47], "O5": [5.74, 7.65, 3.22], "O6": [7.11, 5.96, 4.76], "O7": [0.32, 7.21, 5.34], "O8": [8.82, 6.35, 10.98], "O9": [1.37, 2.46, 5.57], "O10": [2.19, 7.84, 0.59], "O11": [10.82, 7.59, 9.81], "O12": [8.54, 3.82, 3.38], "O13": [9.56, 9.75, 0.67], "O14": [0.62, 6.13, 2.06], "O15": [2.11, 3.49, 10.1], "O16": [2.99, 0.72, 0.73], "O17": [9.32, 1.79, 11.4], "O18": [7.53, 3.39, 10.34], "O19": [2.1, 5.39, -0.1], "O20": [8.38, 8.29, 9.2], "O21": [4.98, 0.57, 4.84], "O22": [0.73, 9.84, 1.33], "O23": [10.17, 10.09, 9.67], "O24": [11.16, 5.97, 7.54], "O25": [3.62, 11.52, 2.97], "O26": [10.0, 3.88, 6.52], "O27": [7.49, 8.54, 4.92], "O28": [10.43, 8.42, 2.69], "O29": [8.2, 3.86, 0.78], "O30": [3.13, 5.92, 2.19], "O31": [2.86, -0.24, 10.22], "O32": [2.95, 11.1, 7.57], "O33": [11.42, 5.29, 10.76], "O34": [10.65, 7.32, 0.34], "O35": [8.27, 2.16, 5.46], "O36": [7.47, 8.48, 11.68], "O37": [3.11, 10.21, 0.08], "O38": [9.35, 5.94, 2.15], "O39": [6.85, 1.59, 12.06], "O40": [8.44, 2.44, 8.03], "O41": [0.8, 11.22, 8.96], "O42": [5.89, 10.27, 3.75], "O43": [2.76, 7.3, 4.4], "O44": [5.35, 11.64, 11.32], "O45": [9.19, 6.81, 5.99], "O46": [11.1, 11.71, 11.49], "O47": [2.26, 4.69, 4.49], "O48": [6.73, 4.58, 8.16], "O49": [2.59, 4.38, 7.09], "O50": [1.54, 11.88, 5.49], "O51": [7.61, 9.15, 2.22], "O52": [5.39, 0.44, 1.81], "O53": [3.8, 2.08, 2.99], "O54": [6.28, 2.6, 3.87], "O55": [11.81, 1.99, 10.95], "O56": [10.29, 11.2, 2.79], "O57": [11.46, 3.49, 8.66], "O58": [3.84, 10.42, 5.31], "O59": [6.74, 5.4, 2.25], "O60": [1.11, 9.35, 10.81], "O61": [11.14, 1.33, 4.03], "O62": [2.44, 7.03, 6.97], "O63": [10.72, 1.42, 1.46], "O64": [1.68, 9.3, 5.96], "O65": [4.7, 5.42, 4.09], "O66": [1.8, 1.4, 8.53], "O67": [9.22, 4.8, 8.84], "O68": [4.54, 5.96, 8.07], "O69": [8.6, 1.27, 3.06], "O70": [7.46, 11.13, 0.4], "O71": [6.77, 7.05, 7.12], "O72": [10.57, 1.37, 6.57], "Si73": [7.89, 2.45, 3.93], "Si74": [8.23, 4.77, 2.11], "Si75": [3.82, 0.72, 2.11], "Si76": [6.12, 0.23, 0.39], "Si77": [1.97, 6.35, 1.17], "Si78": [8.0, 2.65, 11.69], "Si79": [2.95, 5.78, 7.85], "Si80": [3.76, 11.54, 11.54], "Si81": [0.41, 1.15, 5.37], "Si82": [2.25, 11.88, 8.77], "Si83": [7.95, 3.77, 8.85], "Si84": [1.83, 7.72, 5.65], "Si85": [2.46, 10.69, 6.08], "Si86": [10.61, 7.2, 6.61], "Si87": [1.05, 2.46, 9.49], "Si88": [10.56, 6.99, 1.92], "Si89": [4.66, 11.19, 4.19], "Si90": [10.52, 4.55, 7.9], "Si91": [2.54, 3.59, 5.66], "Si92": [7.95, 9.63, 0.71], "Si93": [9.93, 8.66, 9.0], "Si94": [10.43, 6.55, 10.97], "Si95": [10.15, 0.79, 2.86], "Si96": [11.5, 10.68, 10.33], "Si97": [10.6, 9.87, 1.92], "Si98": [6.05, 6.09, 3.54], "Si99": [10.74, 1.23, 11.89], "Si100": [1.75, 9.32, 0.18], "Si101": [3.17, 5.84, 3.8], "Si102": [6.7, 8.92, 3.54], "Si103": [7.73, 7.46, 10.43], "Si104": [1.66, 4.98, 10.49], "Si105": [4.8, 2.09, 4.31], "Si106": [9.32, 2.41, 6.65], "Si107": [7.63, 7.13, 5.74], "Si108": [6.13, 6.09, 8.27], "Na109": [4.46, 2.83, 8.71]}}, "gap_in_hse06_ev": 7.47, "gap_in_r2scan_ev": 6.37, "levels": [{"charges": "+1/0", "above_valence_edge_in_hse06_ev": 6.55, "below_conduction_edge_in_hse06_ev": 0.92, "above_valence_edge_in_r2scan_ev": 5.69}], "vertical_levels": [{"from_charge": "0", "to_charge": "+1", "above_valence_edge_in_hse06_ev": 5.37, "below_conduction_edge_in_hse06_ev": 2.1}], "states_in_hse06": [{"charge": "+1", "unpaired_electrons": 0, "lowest_of_the_charges_tried_at_fermi_levels": "below 6.55 eV", "formation_energy_in_r2scan_ev": -4.76, "correction_included_in_hse06_ev": 0.53, "bonds_of_the_added_Na": "O at 2.40, O at 2.40, O at 2.49, O at 2.67 Å", "other_minima": [{"uncorrected_energy_over_this_in_hse06_ev": 0.19, "unpaired_electrons": 0}], "unpaired_electrons_tried_in_either_method": [0], "starts": {"HSE06": 3, "r²SCAN": 8}, "largest_force_ev_per_angstrom": 0.028, "relaxed_positions_of_atoms_that_moved_over_0.15_angstrom": {"Na109": [4.74, 3.19, 7.75]}}, {"charge": "0", "unpaired_electrons": 1, "carriers": "on or beside the defect", "lowest_of_the_charges_tried_at_fermi_levels": "above 6.55 eV", "formation_energy_in_r2scan_ev": 0.93, "bonds_of_the_added_Na": "none", "atoms_with_most_spin": [{"atom": "Na109", "spin": 0.58}], "unpaired_electrons_tried_in_either_method": [1], "starts": {"HSE06": 2, "r²SCAN": 15}, "largest_force_ev_per_angstrom": 0.014, "relaxed_positions_of_atoms_that_moved_over_0.15_angstrom": {"Na109": [6.4, -0.61, 8.02]}}], "notes_on_the_results": {"warnings": ["HSE06 often shares a hole between two O in silica, as at five of our six sites of Al there, where spin resonance finds it on one."]}}